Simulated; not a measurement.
{"material": "amorphous Zn₅₇Ga₂₂Sn₁₂In₉ oxide", "family": "amorphous oxide semiconductors", "design": {"base": "Zn", "second": "Sn", "second_percent": 12, "third": "Ga", "third_percent": 22, "fourth": "In", "fourth_percent": 9}, "nominal_atomic_percent": {"Ga": 9.67, "In": 3.96, "O": 56.04, "Sn": 5.27, "Zn": 25.05}, "method": "One cell of this glass, which learned potentials quenched from the melt and DFT then relaxed. One cell's values scatter about the glass's. Springs kept the hot anions from pairing. So fast a quench leaves more disorder than a real glass has, and the composition may really crystallise or unmix. VASP then calculated the cells in r²SCAN+rVV10 at one k-point, without spin. A cell counts as relaxed if no force is over 0.15 eV/Å. A learned potential proposes how the ions follow a strain or a field, and directions in which it slides are pinned. That can leave one cell's modulus a fifth too high. The moduli are Voigt's averages, an upper bound. Neighbours are counted within 1.32 times the cation's usual distance to its three nearest anions, and their means are over the cations. The mean bond length averages each kind of bond's median. The formation energy is from the elements' crystals and molecules, whose runs had their own cutoff and k-meshes, with no correction. The electrons' responses are plain r²SCAN's. ε∞ is from our DFT code, by perturbation theory on a 3×3×3 mesh, with the cells as VASP had relaxed them. The ions' part of κ is VASP's, with Born charges from a finite field at one k-point. The spectrum is VASP's, of independent electrons on a 3×3×3 mesh, with the empty bands raised by HSE06's shift. Tauc's line is fitted where α is 30,000 to 200,000 per cm, and no gap is given where it ends well below the cells' lowest transitions. The index is at 633 nm, from our DFT code's ε∞, with that spectrum's dispersion.", "check_against_measurements": {"summary": "Against measurements on dense films and bulk glasses of oxides and oxynitrides, this method's mean error, and its root-mean-square error in a change, were: density 1% low and 5% (45 cases); Young's modulus 18% low and 21% (29 cases); index 1% high and 3% (34 cases); dielectric constant κ 3% low and 37% (76 cases); Tauc gap 13% low and 23% (31 cases, and 1 with no value). Over amorphous materials of all sorts, they were 1% high and 2% for 50 bond lengths, and 1% high and 13% for 53 coordination numbers. No formation energy or thermal conductivity was compared. Those cases had ε∞ from VASP's finite field at one k-point, so the index and κ with our DFT code's ε∞ haven't been compared with measurements.", "properties": {"density": {"bar": "met", "least_change_taken_as_resolved": "12%"}, "Young's modulus": {"bar": "missed, with an error in a change of 21% (23% among films), against a bar of 11% and 64% for predicting no change", "least_change_taken_as_resolved": "26%"}, "refractive index": {"bar": "missed, with an error in a change of 4.1% among films, against a bar of 3.5% and 19% for predicting no change", "least_change_taken_as_resolved": "7%"}, "dielectric constant κ": {"bar": "missed, with an error in a change of 37% (45% among films), against a bar of 15% and 90% for predicting no change", "least_change_taken_as_resolved": "57%"}, "mean bond length": {"bar": "missed, with an error in a change of 2.7% among films, against a bar of 2% and 22% for predicting no change", "least_change_taken_as_resolved": "4%"}, "mean coordination number": {"bar": "missed, with an error in a change of 13% (15% among films), against a bar of 10% and 69% for predicting no change", "least_change_taken_as_resolved": "17%"}}}, "atoms_in_the_cell": {"Ga": 10, "In": 4, "O": 56, "Sn": 5, "Zn": 25}, "density_g_per_cm3": 5.86, "youngs_modulus_gpa": 115.174, "mean_coordination": 4.614, "mean_bond_length_angstrom": 2.002, "formation_energy_ev_per_atom": -1.726, "static_dielectric_constant": 12.867, "refractive_index": 2.092, "bulk_modulus_gpa": 120.737, "shear_modulus_gpa": 42.943, "electronic_dielectric_constant": 4.15, "hse06_gap_between_levels_at_gamma_ev": 2.497, "failures": [], "structure_from_the_learned_potential": {"cubic_cell_side_angstrom": 10.683, "positions_angstrom": {"Ga": [[8.804, 10.251, 0.727], [0.789, 2.213, 3.865], [0.699, 10.178, 5.443], [3.657, 8.683, 1.753], [5.723, 4.007, 0.626], [9.949, 9.304, 8.621], [8.744, 6.007, 1.387], [6.519, 3.643, 3.574], [9.542, 4.234, 4.253], [1.433, 5.195, 5.492]], "In": [[6.343, 7.681, 6.493], [6.111, 0.832, 1.546], [3.025, 7.666, 5.125], [2.404, 1.927, 6.972]], "O": [[4.678, 5.366, 1.158], [6.813, 1.315, 10.144], [4.636, 2.463, 1.052], [2.614, 10.613, 7.837], [5.719, 0.847, 7.677], [8.051, 0.908, 5.806], [5.672, 9.642, 5.628], [2.444, 5.957, 4.027], [9.616, 4.699, 2.401], [3.6, 2.903, 8.515], [7.107, 9.536, 0.316], [4.61, 10.327, 2.519], [9.824, 10.683, 9.916], [4.934, 4.408, 3.925], [7.286, 6.092, 7.397], [1.388, 6.918, 6.383], [10.004, 9.963, 4.266], [4.576, 6.627, 6.072], [0.837, 4.091, 3.998], [2.132, 1.566, 2.897], [4.45, 10.61, 10.038], [2.24, 9.615, 1.028], [10.319, 10.156, 6.99], [7.677, 6.33, 10.617], [7.499, 9.706, 3.297], [2.358, 9.602, 4.922], [9.869, 7.45, 8.148], [1.771, 4.38, 1.163], [3.973, 1.175, 5.569], [0.918, 1.371, 5.493], [10.212, 4.961, 5.958], [1.984, 1.454, 10.443], [0.489, 2.232, 7.939], [8.584, 3.111, 7.717], [3.062, 6.338, 9.166], [7.118, 3.767, 1.819], [1.048, 8.758, 9.423], [10.456, 6.939, 3.798], [9.642, 2.36, 3.653], [8.287, 1.019, 1.739], [5.828, 3.271, 6.386], [9.77, 8.948, 1.574], [7.982, 9.411, 8.197], [5.334, 8.711, 8.172], [10.511, 6.361, 0.759], [4.354, 7.845, 3.34], [4.785, 7.993, 0.473], [8.346, 7.96, 5.44], [6.377, 1.76, 3.737], [2.641, 4.122, 6.398], [7.792, 4.343, 4.71], [0.821, 5.033, 8.779], [7.71, 7.064, 2.494], [2.223, 7.122, 1.613], [9.675, 3.1, 10.56], [6.322, 3.944, 9.591]], "Sn": [[2.432, 10.239, 9.827], [6.389, 10.256, 9.182], [6.023, 1.295, 5.692], [9.018, 8.359, 3.423], [0.94, 5.78, 2.547]], "Zn": [[9.635, 1.512, 6.905], [8.418, 9.732, 6.245], [8.94, 2.87, 1.696], [1.189, 6.989, 8.406], [6.615, 7.707, 0.946], [10.3, 4.016, 7.725], [5.759, 9.163, 3.719], [0.727, 8.269, 0.767], [3.026, 5.831, 0.363], [0.245, 4.607, 10.56], [5.566, 2.823, 8.258], [2.619, 2.619, 1.414], [2.728, 4.614, 8.352], [7.492, 4.352, 6.646], [7.959, 2.82, 9.57], [4.34, 5.917, 2.976], [8.278, 6.655, 8.901], [9.887, 6.938, 6.162], [0.155, 1.702, 9.793], [4.488, 4.652, 5.762], [4.482, 7.534, 9.339], [8.511, 0.704, 3.782], [4.02, 1.819, 10.017], [4.241, 10.12, 6.951], [3.345, 0.409, 3.852]]}}, "structure_relaxed_by_dft": {"cubic_cell_side_angstrom": 10.665, "positions_angstrom": {"Ga": [[8.782, 10.225, 0.725], [0.785, 2.208, 3.857], [0.705, 10.152, 5.431], [3.633, 8.68, 1.76], [5.735, 4.025, 0.604], [9.935, 9.281, 8.612], [8.705, 5.973, 1.388], [6.499, 3.639, 3.561], [9.521, 4.235, 4.255], [1.43, 5.183, 5.489]], "In": [[6.335, 7.667, 6.484], [6.101, 0.843, 1.553], [3.029, 7.652, 5.121], [2.407, 1.924, 6.962]], "O": [[4.693, 5.39, 1.136], [6.805, 1.311, 10.135], [4.648, 2.477, 1.056], [2.602, 10.596, 7.828], [5.713, 0.85, 7.665], [8.038, 0.902, 5.794], [5.666, 9.632, 5.618], [2.439, 5.955, 4.022], [9.613, 4.685, 2.399], [3.612, 2.896, 8.496], [7.084, 9.506, 0.312], [4.6, 10.317, 2.506], [9.822, 10.665, 9.907], [4.887, 4.372, 3.887], [7.252, 6.08, 7.401], [1.39, 6.92, 6.377], [9.994, 9.935, 4.244], [4.583, 6.61, 6.046], [0.844, 4.085, 3.988], [2.121, 1.557, 2.875], [4.442, 10.592, 10.03], [2.209, 9.615, 1.042], [10.304, 10.133, 6.977], [7.63, 6.297, 10.602], [7.482, 9.685, 3.283], [2.37, 9.583, 4.913], [9.849, 7.425, 8.135], [1.78, 4.383, 1.162], [3.96, 1.175, 5.557], [0.911, 1.369, 5.49], [10.188, 4.952, 5.961], [1.998, 1.468, 10.43], [0.502, 2.234, 7.928], [8.569, 3.09, 7.695], [3.071, 6.319, 9.14], [7.131, 3.786, 1.809], [1.056, 8.735, 9.411], [10.422, 6.909, 3.807], [9.611, 2.356, 3.67], [8.276, 1.017, 1.739], [5.823, 3.259, 6.344], [9.735, 8.911, 1.578], [7.967, 9.393, 8.195], [5.326, 8.697, 8.146], [10.477, 6.356, 0.761], [4.346, 7.833, 3.341], [4.757, 7.996, 0.469], [8.32, 7.944, 5.439], [6.364, 1.75, 3.716], [2.636, 4.102, 6.388], [7.762, 4.369, 4.692], [0.827, 5.029, 8.767], [7.679, 7.034, 2.509], [2.213, 7.116, 1.616], [9.664, 3.1, 10.546], [6.33, 3.944, 9.548]], "Sn": [[2.427, 10.23, 9.824], [6.366, 10.236, 9.169], [6.013, 1.276, 5.676], [8.989, 8.332, 3.426], [0.937, 5.769, 2.548]], "Zn": [[9.639, 1.506, 6.878], [8.402, 9.717, 6.247], [8.944, 2.853, 1.703], [1.195, 6.98, 8.396], [6.577, 7.681, 0.968], [10.277, 4.011, 7.731], [5.742, 9.149, 3.707], [0.716, 8.257, 0.771], [3.02, 5.832, 0.357], [0.242, 4.614, 10.54], [5.573, 2.824, 8.22], [2.646, 2.639, 1.425], [2.728, 4.597, 8.34], [7.481, 4.354, 6.633], [7.96, 2.802, 9.555], [4.32, 5.906, 2.96], [8.259, 6.644, 8.898], [9.882, 6.936, 6.152], [0.168, 1.707, 9.781], [4.476, 4.633, 5.737], [4.497, 7.507, 9.319], [8.497, 0.694, 3.775], [4.034, 1.827, 10.002], [4.22, 10.097, 6.932], [3.341, 0.417, 3.837]]}}, "run_times": ["r²SCAN response to a field in our DFT code, 4 runs (100 to 105 atoms): 27 to 35 s each on one H100."]}